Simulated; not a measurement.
{"series": "Responses to fields and strains: Fluorite oxides with 2 La on cation sites and 1 anion vacancy, in a cell of 32 formula units, as a (001) film at -2% strain", "what_changes": "the host", "about": "These values are gathered from the members' own records, and the series may have further members that aren't given here. A pair of members is compared in the methods that have both. The methods disagree on it if two put it in opposite orders, each by more than any stated margin, and it's otherwise too close to tell if one is within that margin. Signs are counted likewise. A percentage is null where the mean size is within the margin. Agreement between methods doesn't show that they're right.", "quantities": [{"quantity": "the polar phase's static permittivity normal to the film", "methods_and_checks": ["DFT, for one domain at 0 K, from structures that the learned potential PET-MAD proposed. Each functional has its own relaxations. Against measurements, the static permittivity of stress-free cells in r²SCAN+rVV10 had errors of −31 to +145% (8 values) in HfO2 and its alloys and −11 to +27% (6 values) in ZrO2 and its alloys."], "members": [{"member": "Hf0.5Zr0.5O2", "r²SCAN+rVV10": 32.9, "r²SCAN": 27.7, "PBEsol": 27.1, "LDA": 26.0}, {"member": "HfO2", "r²SCAN+rVV10": 23.2, "r²SCAN": 23.4, "PBEsol": 23.7, "LDA": 22.7}, {"member": "ZrO2", "r²SCAN+rVV10": 32.2, "r²SCAN": 30.4, "PBEsol": 30.4, "LDA": 29.9}], "agreement": {"margin": 0.3, "all methods": {"on_each_member's_sign": {"agree": 3, "disagree": 0}, "on_each_pair's_order": {"agree": 2, "disagree": 1}}, "r²SCAN against r²SCAN+rVV10": {"on_each_member's_sign": {"agree": 3, "disagree": 0}, "on_each_pair's_order": {"agree": 2, "disagree": 1}, "mean_difference": -2.27, "mean_absolute_difference_as_percent_of_the_mean_size": 8.2, "mean_absolute_difference_in_changes_between_members_as_percent_of_their_mean_size": 55.7}, "PBEsol against r²SCAN+rVV10": {"on_each_member's_sign": {"agree": 3, "disagree": 0}, "on_each_pair's_order": {"agree": 2, "disagree": 1}, "mean_difference": -2.37, "mean_absolute_difference_as_percent_of_the_mean_size": 9.2, "mean_absolute_difference_in_changes_between_members_as_percent_of_their_mean_size": 64.9}, "LDA against r²SCAN+rVV10": {"on_each_member's_sign": {"agree": 3, "disagree": 0}, "on_each_pair's_order": {"agree": 2, "disagree": 1}, "mean_difference": -3.23, "mean_absolute_difference_as_percent_of_the_mean_size": 11.0, "mean_absolute_difference_in_changes_between_members_as_percent_of_their_mean_size": 66.0}}}, {"quantity": "the polar phase's e33, in C/m²", "methods_and_checks": ["DFT, for one domain at 0 K, from structures that the learned potential PET-MAD proposed. Each functional has its own relaxations. Signs are for an axis along the polarisation, as counted from the fluorite structure. This quantity wasn't checked against measurements in HfO2 or ZrO2."], "members": [{"member": "Hf0.5Zr0.5O2", "r²SCAN+rVV10": 0.0, "r²SCAN": -0.63, "PBEsol": -0.92, "LDA": -1.23}, {"member": "HfO2", "r²SCAN+rVV10": -0.87, "r²SCAN": -0.73, "PBEsol": -0.87, "LDA": -1.08}, {"member": "ZrO2", "r²SCAN+rVV10": -0.92, "r²SCAN": -0.81, "PBEsol": -1.05, "LDA": -1.44}], "agreement": {"margin": 0.015, "all methods": {"on_each_member's_sign": {"agree": 2, "disagree": 0, "too_close_to_tell": 1}, "on_each_pair's_order": {"agree": 2, "disagree": 1}}, "r²SCAN against r²SCAN+rVV10": {"on_each_member's_sign": {"agree": 2, "disagree": 0, "too_close_to_tell": 1}, "on_each_pair's_order": {"agree": 3, "disagree": 0}, "mean_difference": -0.127, "mean_absolute_difference_as_percent_of_the_mean_size": 49.2, "mean_absolute_difference_in_changes_between_members_as_percent_of_their_mean_size": 83.7}, "PBEsol against r²SCAN+rVV10": {"on_each_member's_sign": {"agree": 2, "disagree": 0, "too_close_to_tell": 1}, "on_each_pair's_order": {"agree": 2, "disagree": 1}, "mean_difference": -0.35, "mean_absolute_difference_as_percent_of_the_mean_size": 58.7, "mean_absolute_difference_in_changes_between_members_as_percent_of_their_mean_size": 100.0}, "LDA against r²SCAN+rVV10": {"on_each_member's_sign": {"agree": 2, "disagree": 0, "too_close_to_tell": 1}, "on_each_pair's_order": {"agree": 2, "disagree": 1}, "mean_difference": -0.653, "mean_absolute_difference_as_percent_of_the_mean_size": 109.5, "mean_absolute_difference_in_changes_between_members_as_percent_of_their_mean_size": 110.9}}}, {"quantity": "the polar phase's d33 with its plane clamped, in pm/V", "methods_and_checks": ["DFT, for one domain at 0 K, from structures that the learned potential PET-MAD proposed. Each functional has its own relaxations. Signs are for an axis along the polarisation, as counted from the fluorite structure. This quantity wasn't checked against measurements in HfO2 or ZrO2."], "members": [{"member": "Hf0.5Zr0.5O2", "r²SCAN+rVV10": 0.9, "r²SCAN": -1.74, "PBEsol": -2.58, "LDA": -3.27}, {"member": "HfO2", "r²SCAN+rVV10": -2.21, "r²SCAN": -1.86, "PBEsol": -2.31, "LDA": -2.73}, {"member": "ZrO2", "r²SCAN+rVV10": -2.61, "r²SCAN": -2.28, "PBEsol": -2.97, "LDA": -3.91}], "agreement": {"margin": 0.05, "all methods": {"on_each_member's_sign": {"agree": 2, "disagree": 1}, "on_each_pair's_order": {"agree": 2, "disagree": 1}}, "r²SCAN against r²SCAN+rVV10": {"on_each_member's_sign": {"agree": 2, "disagree": 1}, "on_each_pair's_order": {"agree": 3, "disagree": 0}, "mean_difference": -0.653, "mean_absolute_difference_as_percent_of_the_mean_size": 58.0, "mean_absolute_difference_in_changes_between_members_as_percent_of_their_mean_size": 85.2}, "PBEsol against r²SCAN+rVV10": {"on_each_member's_sign": {"agree": 2, "disagree": 1}, "on_each_pair's_order": {"agree": 2, "disagree": 1}, "mean_difference": -1.31, "mean_absolute_difference_as_percent_of_the_mean_size": 68.9, "mean_absolute_difference_in_changes_between_members_as_percent_of_their_mean_size": 96.3}, "LDA against r²SCAN+rVV10": {"on_each_member's_sign": {"agree": 2, "disagree": 1}, "on_each_pair's_order": {"agree": 2, "disagree": 1}, "mean_difference": -2.0, "mean_absolute_difference_as_percent_of_the_mean_size": 104.7, "mean_absolute_difference_in_changes_between_members_as_percent_of_their_mean_size": 104.0}}}, {"quantity": "the monoclinic phase's static permittivity normal to the film, with its long axis (when stress-free) along the film's normal and its twofold axis in the film's plane", "methods_and_checks": ["DFT, for one domain at 0 K, from structures that the learned potential PET-MAD proposed. Each functional has its own relaxations. Against measurements, the static permittivity of stress-free cells in r²SCAN+rVV10 had errors of −31 to +145% (8 values) in HfO2 and its alloys and −11 to +27% (6 values) in ZrO2 and its alloys."], "members": [{"member": "Hf0.5Zr0.5O2", "r²SCAN+rVV10": 16.3, "r²SCAN": 16.5, "PBEsol": 16.7, "LDA": 15.9}, {"member": "HfO2", "r²SCAN+rVV10": 15.5, "r²SCAN": 15.7, "PBEsol": 15.9, "LDA": 15.2}, {"member": "ZrO2", "r²SCAN+rVV10": 17.3, "r²SCAN": 17.4, "PBEsol": 17.6, "LDA": 16.7}], "agreement": {"margin": 0.2, "all methods": {"on_each_member's_sign": {"agree": 3, "disagree": 0}, "on_each_pair's_order": {"agree": 3, "disagree": 0}}, "r²SCAN against r²SCAN+rVV10": {"on_each_member's_sign": {"agree": 3, "disagree": 0}, "on_each_pair's_order": {"agree": 3, "disagree": 0}, "mean_difference": 0.167, "mean_absolute_difference_as_percent_of_the_mean_size": 1.0, "mean_absolute_difference_in_changes_between_members_as_percent_of_their_mean_size": 5.6}, "PBEsol against r²SCAN+rVV10": {"on_each_member's_sign": {"agree": 3, "disagree": 0}, "on_each_pair's_order": {"agree": 3, "disagree": 0}, "mean_difference": 0.367, "mean_absolute_difference_as_percent_of_the_mean_size": 2.2, "mean_absolute_difference_in_changes_between_members_as_percent_of_their_mean_size": 5.6}, "LDA against r²SCAN+rVV10": {"on_each_member's_sign": {"agree": 3, "disagree": 0}, "on_each_pair's_order": {"agree": 3, "disagree": 0}, "mean_difference": -0.433, "mean_absolute_difference_as_percent_of_the_mean_size": 2.6, "mean_absolute_difference_in_changes_between_members_as_percent_of_their_mean_size": 16.7}}}, {"quantity": "the tetragonal phase's static permittivity normal to the film, with its fourfold axis along the film's normal", "methods_and_checks": ["DFT, for one domain at 0 K, from structures that the learned potential PET-MAD proposed. Each functional has its own relaxations. Against measurements, the static permittivity of stress-free cells in r²SCAN+rVV10 had errors of −31 to +145% (8 values) in HfO2 and its alloys and −11 to +27% (6 values) in ZrO2 and its alloys."], "members": [{"member": "HfO2", "note": "In every method the tetragonal cell has distorted with the cell's own period, and only 23 to 46% of the Hf and Zr that could have eight bonds keep them. That can halve its permittivity.", "r²SCAN+rVV10": 22.6, "r²SCAN": 21.7, "PBEsol": 23.9, "LDA": 23.6}, {"member": "ZrO2", "note": "In r²SCAN and PBEsol the tetragonal cell has distorted with the cell's own period, and only 53 to 76% of the Hf and Zr that could have eight bonds keep them. That can halve its permittivity. The other methods are in a less distorted form.", "r²SCAN+rVV10": 20.5, "r²SCAN": 20.9, "PBEsol": 22.0, "LDA": 22.0}], "agreement": {"margin": 0.2, "all methods": {"on_each_member's_sign": {"agree": 2, "disagree": 0}, "on_each_pair's_order": {"agree": 1, "disagree": 0}}, "r²SCAN against r²SCAN+rVV10": {"on_each_member's_sign": {"agree": 2, "disagree": 0}, "on_each_pair's_order": {"agree": 1, "disagree": 0}, "mean_difference": -0.25, "mean_absolute_difference_as_percent_of_the_mean_size": 3.0, "mean_absolute_difference_in_changes_between_members_as_percent_of_their_mean_size": 61.9}, "PBEsol against r²SCAN+rVV10": {"on_each_member's_sign": {"agree": 2, "disagree": 0}, "on_each_pair's_order": {"agree": 1, "disagree": 0}, "mean_difference": 1.4, "mean_absolute_difference_as_percent_of_the_mean_size": 6.5, "mean_absolute_difference_in_changes_between_members_as_percent_of_their_mean_size": 9.5}, "LDA against r²SCAN+rVV10": {"on_each_member's_sign": {"agree": 2, "disagree": 0}, "on_each_pair's_order": {"agree": 1, "disagree": 0}, "mean_difference": 1.25, "mean_absolute_difference_as_percent_of_the_mean_size": 5.8, "mean_absolute_difference_in_changes_between_members_as_percent_of_their_mean_size": 23.8}}}]}